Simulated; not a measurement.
{"property": "binding of a point defect to a dislocation", "host": "Si", "host_structure": "diamond-cubic", "dislocation": "90° Shockley partial", "burgers_vector": "1/6⟨112⟩, 2.22 Å long", "line": "⟨110⟩", "glide_plane": "{111}", "form": "glide set, with the single-period reconstruction, which in r²SCAN lies 0.06 eV/Å above the lowest form found", "defect": "Nb in place of Si", "series": ["Substitutes for Si, and its vacancy, at the 90° Shockley partial (single period) in Si, by defect", "Nb in place of Si at the dislocations of Si, by dislocation", "Substitutional Nb at the 90° Shockley partial (single period) in diamond-cubic elements, by host"], "definition": "The defect's energy in the perfect crystal less that at its best place found at the core, each over the same cell without it, so that a positive value means attraction. The defect is defined by the atoms added and removed, and may take any shape. The main value has the Fermi level at the middle of each method's own gap, and on each side the charge that HSE06 makes stable there, among those found. The cores' own bands keep their filling.", "cell": "A periodic cell of 576 atoms, 15.4 Å long along the line, has two straight dislocations of opposite sign, joined by a ribbon of intrinsic stacking fault. Each lies 19 Å from the nearest other, and the cell was strained to cancel its mean stress, except along the line. One dislocation takes the defect.", "method": "Plane-wave PAW DFT in our DFT code, at 0 K, with no vibrations or spin–orbit coupling. Every run has a cutoff of 330 eV (the middle of its fade, and below the program's default for many elements) and Gaussian smearing of 0.01 eV. r²SCAN relaxed the structures, at its own lattice. The values in HSE06 and a dielectric-dependent r²SCAN hybrid (8.5% exact exchange, which is 1/ε∞ in r²SCAN) are single points on those. Each supercell's energy follows our DFT code's search for lower electronic states, magnetic ones included. The reference is a perfect supercell of 576 atoms with the same length along the line. Forces are under 0.02 eV/Å, at the k-point (¼, ¼, ¼). Charged cells have Kumagai and Oba's correction, with r²SCAN's static permittivity (a mean of 11.7), and the two cells are aligned by the potential at the atoms farthest from the cores. A charge counts only where our own test finds its carriers bound to the defect, and not spread through the cell or along a core. A carrier that only a hybrid's own relaxation would trap is missed.", "search": "At the core the learned potential PET-MAD made 64 relaxations, from unlike sites and from random leaps. At each charge of the main search another learned potential relaxed 44 starts. DFT relaxed 12 structures: the lowest of those and some sites picked for their strain or bonding, and at other charges its own lowest and some with a bond opened. The perfect crystal was searched likewise, with 8 in DFT.", "known_errors": "This kind of calculation missed its small check against measurements. In Si, r²SCAN binds neutral O 44% and neutral B 90% more strongly than measured, and neutral Au 53% more weakly, though measurements average over sites. A weaker check of sites, mostly against images of nitride alloys, passed with 9 of 10: in eight cases in GaN, AlN and diamond (four from one experiment) r²SCAN puts the solute on the observed side of the core, as its size alone would, and in GaN it picks the dislocation that gathers more Al, but not the one that gathers more Mg. Binding energies in other hosts, and the charge levels, are unchecked. In 15 repeats, a cell with 1.8 times the atoms changed r²SCAN's binding by 0.025 eV (3%) on average, and by up to 0.08 eV (20%) for a charged dopant in GaAs. In 5, a longer line changed it by 0.016 eV (1%) on average. In 29 random cases, two searches from different seeds, one twice as wide and neither with exchanges of atoms, gave main values within 0.05 eV in 25. For a vacancy and an interstitial in SiC they differed by 0.6 and 0.7 eV (19 and 66%). In 6 cases the energy at some charge differed by over 0.1 eV, so the other charges and the levels are less sure. On 67 bindings in 14 semiconductors, r²SCAN in VASP differed by 0.024 eV (2%) on average, and at most by 0.18 eV (43%), for Cu in InP. That leaves out five in which VASP ended in another spin state, and those in which it gave no value. In 58 tests of r²SCAN, PBEsol and RPBE on small cells, these settings gave forces within 0.5% of those at 600 eV with the default cores.", "charge": {"at_the_core": 0, "in_the_perfect_crystal": 0}, "binding_energy_eV": {"r²SCAN": 1.92, "HSE06": 1.98, "dielectric-dependent r²SCAN hybrid": 1.88}, "agreement": "All find attraction. They span 0.10 eV, or 5% of their mean size.", "by_charge": {"+1": {"r²SCAN at the core": "10 Si at 2.54–3.16 Å, 0.0 μB", "r²SCAN in the perfect crystal": "4 Si at 2.46–2.78 Å, 0.0 μB", "binding_eV": {"r²SCAN": 1.75, "HSE06": 1.81}}, "0": {"r²SCAN at the core": "10 Si at 2.53–3.15 Å, 1.0 μB", "r²SCAN in the perfect crystal": "4 Si at 2.51–2.52 Å, 1.0 μB", "binding_eV": {"r²SCAN": 1.92, "HSE06": 1.98}}, "−1": {"r²SCAN at the core": "10 Si at 2.53–3.08 Å, 0.0 μB", "r²SCAN in the perfect crystal": "4 Si at 2.50 Å, 2.0 μB", "binding_eV": {"r²SCAN": 1.85, "HSE06": 1.94}}}, "charge_levels": {"about": "Transitions between the charges that count, in eV above the perfect crystal's valence edge, so with no shallow, hydrogen-like ones. HSE06 has only the charges that r²SCAN makes stable in or near its gap, at the core or in the crystal. The core's are given only within the window in which the clean core stays neutral, as judged by the clean array's bands and by opening a bond to trap two carriers.", "r²SCAN": {"crystal's_gap": 0.77, "in_the_perfect_crystal": {"+1/0": 0.21, "0/−1": 0.39}, "window": [0.08, 0.59], "at_the_core": {"0/−1": 0.45}, "binding_eV_with_the_Fermi_level_at_the_window's_ends": [1.79, 1.85]}, "HSE06": {"crystal's_gap": 1.15, "in_the_perfect_crystal": {"+1/0": 0.4, "0/−1": 0.66}, "window": [0.1, 0.98], "at_the_core": {"+1/0": 0.23, "0/−1": 0.71}, "binding_eV_with_the_Fermi_level_at_the_window's_ends": [1.81, 1.94]}}, "by_place": {"about": "r²SCAN's binding at each unlike place that it relaxed, with the charge 0 there and in the perfect crystal. ", "columns": ["x from the core's middle (Å)", "y", "the clean site's volume (% over the crystal's)", "nearest atoms", "binding (eV)"], "rows": [[0.6, 0.6, -1.2, "10 Si at 2.53–3.15 Å", 1.92], [0.5, -0.7, -1.2, "7 Si at 2.49–2.96 Å", 1.78], [-2.5, 0.7, 1.1, "6 Si at 2.50–3.04 Å", 1.18], [0.6, 3.4, 6.3, "4 Si at 2.51–2.58 Å", 0.57], [0.1, -4.0, -6.1, "6 Si at 2.43–2.92 Å", 0.25], [-8.3, 9.9, 0.0, "4 Si at 2.51–2.52 Å", 0.03, "between the dislocations"]]}, "structures_in_r²SCAN": {"about": "Of the main states. Atoms are given in Å from the guest, with z along the line, and at the core y normal to {111}. The crystal's nearest neighbours are 2.36 Å apart. A Löwdin charge depends on its basis, and suits only a comparison of the two places.", "clean_core": {"period_ang": 3.85, "in_7.70_ang_of_line": {"rings_of_3_4_5_or_7_atoms": {"5": 2, "7": 6}, "atoms_without_their_four_usual_neighbours": {}}, "shortest_and_longest_bonds_ang": {"Si–Si": [2.31, 2.45]}, "least_and_greatest_bond_angle_deg": [97, 134]}, "at_the_core": {"ang_from_the_core's_middle": 0.9, "side": "away from the extra half-plane (stretched)", "clean_site's_Voronoi_volume_percent_over_the_crystal's": -1.2, "clean_site's_neighbours": {"Si": 4}, "electron's_potential_energy_at_the_clean_site_over_the_far_atoms'_eV": -0.08, "nearest_atoms": "10 Si at 2.53–3.15 Å", "ang_off_its_site": 1.34, "host_atoms_that_moved_over_0.3_bonds": 0, "Lowdin_charge_e": 0.39, "moment_added_to_the_cell_muB": 1.0, "guest's_Hirshfeld_moment_muB": 0.53, "atoms": ["Nb 0.00 0.00 0.00", "Si 1.37 -0.38 2.10", "Si 1.82 -0.33 -1.73", "Si -1.70 -1.12 1.59", "Si -2.66 -0.26 -0.42", "Si 0.02 2.83 -0.10", "Si 1.18 2.03 1.86", "Si 0.92 -2.86 -0.09", "Si -1.52 -1.12 -2.46", "Si 1.23 2.02 -2.00", "Si -2.34 2.09 -0.20", "Si 0.70 -1.15 -3.56"]}, "in_the_perfect_crystal": {"nearest_atoms": "4 Si at 2.51–2.52 Å", "ang_off_its_site": 0.0, "host_atoms_that_moved_over_0.3_bonds": 0, "Lowdin_charge_e": 0.6, "moment_added_to_the_cell_muB": 1.0, "guest's_Hirshfeld_moment_muB": 0.73, "relaxation_volume_from_the_cell's_pressure_ang3": 10.0, "atoms": ["Nb 0.00 0.00 0.00", "Si 1.20 -0.85 -2.04", "Si 1.20 -0.85 2.04", "Si -0.01 2.51 0.00", "Si -2.38 -0.82 0.00", "Si -0.01 0.00 -3.86", "Si -0.01 0.01 3.87", "Si 2.25 3.15 0.00", "Si -2.22 -3.17 0.00", "Si -1.13 3.18 -1.95", "Si -3.38 0.01 1.95", "Si -3.38 0.01 -1.95", "Si -1.13 3.18 1.95", "Si 3.39 -0.01 -1.94", "Si 1.13 -3.19 1.94", "Si 3.39 -0.01 1.95", "Si 1.14 -3.19 -1.95"]}}, "run_times": ["r²SCAN relaxation of the host alone in the dipole's cell, with a search for lower electronic states, in our DFT code (576 atoms): 340 s on 32 vCPUs (AMD EPYC).", "a search of a defect's sites and shapes, with the learned potential PET-MAD, 2 runs (576 atoms): 189 to 230 s each on 16 vCPUs (AMD EPYC, Intel Xeon).", "r²SCAN relaxation of the defect in the dipole's cell, with a search for lower electronic states, in our DFT code, 12 runs (576 atoms): 47 to 82 s each on one H100.", "relaxations with a learned potential, and not DFT, 6 runs (576 atoms): 5 to 17 s each on one shared H100.", "HSE06 single point of the defect in the dipole's cell, with a search for lower electronic states, in our DFT code, 3 runs (576 atoms): 63 to 77 s each on one H100.", "HSE06 single point of the host alone in the dipole's cell, with a search for lower electronic states, in our DFT code (576 atoms): 47 s on one H200.", "r²SCAN relaxation of carriers that the clean core traps, in the dipole's cell, with a search for lower electronic states, in our DFT code, 2 runs (576 atoms): 328 to 1,663 s each on 32 vCPUs (AMD EPYC).", "dielectric-dependent r²SCAN hybrid single point of the defect in the dipole's cell, with a search for lower electronic states, in our DFT code (576 atoms): 76 s on one H100.", "dielectric-dependent r²SCAN hybrid single point of the host alone in the dipole's cell, with a search for lower electronic states, in our DFT code (576 atoms): 59 s on one H200.", "r²SCAN relaxation of the host alone in the perfect supercell, with a search for lower electronic states, in our DFT code (576 atoms): 321 s on 32 vCPUs (AMD EPYC).", "r²SCAN relaxation of the defect in the perfect supercell, with a search for lower electronic states, in our DFT code, 8 runs (576 atoms): 796 to 2,821 s each on 32 vCPUs (AMD EPYC).", "HSE06 single point of the defect in the perfect supercell, with a search for lower electronic states, in our DFT code, 2 runs (576 atoms): 51 to 180 s each on one H200.", "HSE06 single point of the host alone in the perfect supercell, with a search for lower electronic states, in our DFT code (576 atoms): 47 s on one H100.", "HSE06 single point of the defect in the perfect supercell, with a search for lower electronic states, in our DFT code (576 atoms): 156 s on one H100.", "dielectric-dependent r²SCAN hybrid single point of the defect in the perfect supercell, with a search for lower electronic states, in our DFT code (576 atoms): 182 s on one H200.", "dielectric-dependent r²SCAN hybrid single point of the host alone in the perfect supercell, with a search for lower electronic states, in our DFT code (576 atoms): 56 s on one H200."]}